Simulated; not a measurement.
{"material": "amorphous Hf₅₀Si₂₃Lu₁₄Al₁₃ oxide", "family": "amorphous high-κ oxides", "design": {"base": "Hf", "second": "Lu", "second_percent": 14, "third": "Si", "third_percent": 23, "fourth": "Al", "fourth_percent": 13, "nitrogen": 0}, "nominal_atomic_percent": {"Al": 4.54, "Hf": 17.45, "Lu": 4.89, "O": 65.1, "Si": 8.03}, "method": "One cell of this glass, which learned potentials quenched from the melt and DFT then relaxed. One cell's values scatter about the glass's. Springs kept the hot anions from pairing. So fast a quench leaves more disorder than a real glass has, and the composition may really crystallise or unmix. VASP then calculated the cells in r²SCAN+rVV10 at one k-point, without spin. A cell counts as relaxed if no force is over 0.15 eV/Å. A learned potential proposes how the ions follow a strain or a field, and directions in which it slides are pinned. That can leave one cell's modulus a fifth too high. The moduli are Voigt's averages, an upper bound. Neighbours are counted within 1.32 times the cation's usual distance to its three nearest anions, and their means are over the cations. The mean bond length averages each kind of bond's median. The formation energy is from the elements' crystals and molecules, whose runs had their own cutoff and k-meshes, with no correction. The electrons' responses are plain r²SCAN's. The spectrum is of independent electrons on a finer mesh, with the empty bands raised by HSE06's shift. Tauc's line is fitted where α is 30,000 to 200,000 per cm, and no gap is given where it ends well below the cells' lowest transitions. The index is at 633 nm, from ε∞ in a finite field, with that spectrum's dispersion.", "check_against_measurements": {"summary": "Against measurements on dense films and bulk glasses of oxides and oxynitrides, this method's mean error, and its root-mean-square error in a change, were: density 1% low and 5% (45 cases); Young's modulus 18% low and 21% (29 cases); index 1% high and 3% (34 cases); dielectric constant κ 3% low and 37% (76 cases); Tauc gap 13% low and 23% (31 cases, and 1 with no value). Over amorphous materials of all sorts, they were 1% high and 2% for 50 bond lengths, and 1% high and 13% for 53 coordination numbers. No formation energy or thermal conductivity was compared.", "properties": {"density": {"bar": "met", "least_change_taken_as_resolved": "12%"}, "Young's modulus": {"bar": "missed, with an error in a change of 21% (23% among films), against a bar of 11% and 64% for predicting no change", "least_change_taken_as_resolved": "26%"}, "refractive index": {"bar": "missed, with an error in a change of 4.1% among films, against a bar of 3.5% and 19% for predicting no change", "least_change_taken_as_resolved": "7%"}, "dielectric constant κ": {"bar": "missed, with an error in a change of 37% (45% among films), against a bar of 15% and 90% for predicting no change", "least_change_taken_as_resolved": "57%"}, "Tauc gap": {"bar": "missed, with an error in a change of 23%, against a bar of 9% and 39% for predicting no change", "least_change_taken_as_resolved": "26%"}, "mean bond length": {"bar": "missed, with an error in a change of 2.7% among films, against a bar of 2% and 22% for predicting no change", "least_change_taken_as_resolved": "4%"}, "mean coordination number": {"bar": "missed, with an error in a change of 13% (15% among films), against a bar of 10% and 69% for predicting no change", "least_change_taken_as_resolved": "17%"}}}, "atoms_in_the_cell": {"Al": 5, "Hf": 17, "Lu": 5, "O": 65, "Si": 8}, "density_g_per_cm3": 7.049, "youngs_modulus_gpa": 132.403, "mean_coordination": 5.543, "mean_bond_length_angstrom": 1.999, "formation_energy_ev_per_atom": -3.485, "static_dielectric_constant": 12.887, "refractive_index": 1.887, "tauc_gap_ev": 5.81, "bulk_modulus_gpa": 102.558, "shear_modulus_gpa": 51.526, "electronic_dielectric_constant": 3.48, "hse06_gap_between_levels_at_gamma_ev": 5.691, "failures": [], "structure_from_the_learned_potential": {"cubic_cell_side_angstrom": 10.804, "positions_angstrom": {"Al": [[8.745, 4.098, 9.484], [6.968, 5.797, 2.675], [5.46, 5.497, 5.715], [5.825, 8.805, 0.073], [0.631, 4.51, 8.785]], "Hf": [[0.303, 10.612, 10.707], [10.016, 7.204, 9.961], [7.61, 0.524, 5.732], [9.986, 1.577, 8.157], [5.119, 2.375, 6.246], [10.515, 9.431, 5.976], [3.98, 6.682, 2.512], [7.147, 8.118, 4.686], [5.189, 0.285, 8.801], [1.398, 2.67, 2.028], [2.1, 6.422, 5.745], [6.897, 8.26, 7.912], [9.836, 0.451, 2.86], [1.647, 1.044, 4.997], [2.361, 1.808, 7.961], [9.985, 6.453, 6.723], [2.985, 9.071, 7.365]], "Lu": [[4.375, 3.274, 0.541], [6.467, 0.579, 2.691], [3.264, 5.488, 8.638], [2.707, 8.24, 10.779], [9.898, 5.819, 3.126]], "O": [[8.371, 2.392, 5.583], [0.281, 6.193, 4.827], [2.293, 6.54, 1.362], [8.342, 3.434, 0.268], [0.189, 10.229, 4.24], [0.569, 8.649, 10.105], [8.081, 7.06, 3.166], [9.853, 5.498, 8.721], [6.961, 9.929, 1.027], [1.512, 10.415, 6.517], [0.304, 1.87, 3.681], [4.822, 1.224, 10.628], [3.182, 8.377, 3.135], [8.913, 7.742, 8.037], [2.211, 3.617, 8.757], [9.183, 0.118, 9.782], [4.774, 3.925, 4.837], [9.198, 7.951, 5.405], [6.436, 4.081, 6.51], [6.472, 6.946, 6.273], [2.597, 2.861, 3.711], [10.386, 3.212, 9.392], [3.031, 1.686, 1.297], [4.821, 4.989, 10.0], [6.005, 7.379, 9.684], [8.396, 3.087, 7.999], [9.406, 0.086, 6.815], [6.188, 2.66, 1.721], [2.189, 4.017, 0.644], [6.43, 5.773, 1.053], [5.95, 1.26, 4.722], [6.398, 1.035, 7.277], [7.426, 5.284, 9.409], [5.574, 9.283, 3.951], [4.383, 9.747, 10.457], [3.139, 10.75, 4.286], [2.238, 10.264, 0.59], [6.9, 9.795, 9.45], [5.714, 6.287, 3.899], [0.591, 2.081, 6.811], [3.207, 8.046, 5.73], [3.924, 5.598, 6.652], [4.747, 7.752, 1.074], [10.463, 6.329, 0.97], [8.516, 8.249, 10.621], [2.955, 7.638, 8.773], [7.231, 9.402, 6.29], [5.015, 9.268, 7.706], [3.139, 1.954, 6.077], [1.222, 5.769, 9.984], [4.472, 10.546, 2.113], [0.822, 0.885, 9.122], [1.125, 5.421, 7.264], [4.452, 2.239, 8.189], [9.528, 10.053, 1.222], [8.067, 4.406, 2.756], [0.764, 7.923, 6.828], [0.182, 1.295, 1.249], [3.207, 0.035, 8.468], [8.846, 4.972, 6.025], [0.5, 4.501, 2.191], [2.888, 5.554, 4.074], [8.155, 10.439, 3.927], [8.377, 1.776, 2.407], [4.234, 4.531, 2.322]], "Si": [[4.033, 9.685, 3.501], [1.19, 5.389, 0.859], [8.268, 9.869, 10.76], [3.727, 0.259, 0.701], [3.6, 4.105, 3.756], [6.212, 5.834, 10.262], [7.76, 3.129, 1.708], [8.036, 3.668, 6.495]]}}, "structure_relaxed_by_dft": {"cubic_cell_side_angstrom": 10.774, "positions_angstrom": {"Al": [[8.719, 4.09, 9.427], [6.928, 5.803, 2.647], [5.479, 5.474, 5.684], [5.806, 8.757, 0.088], [0.639, 4.486, 8.782]], "Hf": [[0.296, 10.572, 10.685], [9.974, 7.171, 9.924], [7.579, 0.51, 5.728], [9.952, 1.561, 8.152], [5.109, 2.379, 6.24], [10.504, 9.403, 5.983], [3.924, 6.695, 2.552], [7.129, 8.12, 4.659], [5.198, 0.277, 8.791], [1.37, 2.663, 2.02], [2.133, 6.397, 5.752], [6.897, 8.215, 7.889], [9.789, 0.451, 2.863], [1.614, 1.089, 5.009], [2.365, 1.792, 7.962], [9.992, 6.426, 6.689], [3.001, 9.058, 7.33]], "Lu": [[4.347, 3.261, 0.504], [6.417, 0.587, 2.682], [3.261, 5.469, 8.616], [2.666, 8.192, 10.738], [9.841, 5.805, 3.179]], "O": [[8.371, 2.361, 5.505], [0.33, 6.18, 4.834], [2.25, 6.538, 1.395], [8.271, 3.438, 0.238], [0.177, 10.228, 4.251], [0.551, 8.614, 10.066], [8.037, 7.069, 3.14], [9.838, 5.471, 8.661], [6.924, 9.899, 1.037], [1.512, 10.396, 6.529], [0.277, 1.893, 3.675], [4.85, 1.189, 10.624], [3.083, 8.397, 3.104], [8.933, 7.741, 8.007], [2.21, 3.589, 8.783], [9.145, 0.133, 9.756], [4.777, 3.906, 4.81], [9.198, 7.921, 5.376], [6.464, 4.07, 6.45], [6.481, 6.914, 6.26], [2.612, 2.832, 3.667], [10.353, 3.199, 9.396], [2.973, 1.683, 1.212], [4.839, 4.964, 9.954], [5.961, 7.359, 9.643], [8.421, 3.097, 7.919], [9.376, 0.087, 6.806], [6.141, 2.664, 1.723], [2.167, 4.031, 0.666], [6.493, 5.756, 1.003], [5.913, 1.248, 4.734], [6.405, 1.052, 7.28], [7.424, 5.301, 9.302], [5.516, 9.245, 3.946], [4.359, 9.69, 10.442], [3.108, 10.734, 4.329], [2.21, 10.215, 0.593], [6.884, 9.763, 9.429], [5.692, 6.281, 3.895], [0.594, 2.074, 6.797], [3.26, 8.016, 5.704], [3.949, 5.553, 6.634], [4.766, 7.708, 1.121], [10.394, 6.311, 0.981], [8.465, 8.207, 10.587], [2.955, 7.614, 8.719], [7.222, 9.365, 6.28], [5.025, 9.252, 7.678], [3.133, 1.97, 6.075], [1.2, 5.773, 9.973], [4.413, 10.543, 2.133], [0.822, 0.882, 9.11], [1.158, 5.385, 7.26], [4.448, 2.24, 8.196], [9.49, 10.006, 1.222], [8.012, 4.397, 2.753], [0.8, 7.888, 6.808], [0.172, 1.262, 1.27], [3.211, 0.024, 8.469], [8.873, 4.953, 5.904], [0.468, 4.488, 2.212], [2.879, 5.518, 4.075], [8.097, 10.386, 3.909], [8.342, 1.772, 2.375], [4.239, 4.548, 2.294]], "Si": [[3.975, 9.67, 3.514], [1.152, 5.387, 0.885], [8.231, 9.836, 10.735], [3.704, 0.242, 0.692], [3.609, 4.084, 3.723], [6.221, 5.819, 10.201], [7.712, 3.132, 1.695], [8.061, 3.653, 6.403]]}}, "run_times": ["melt and quench on the learned potential PET-MAD-S 1.6 (with VASP's single points, to correct its pressure), 6 runs (98 to 103 atoms): 5,618 to 10,537 s each on 4 vCPUs (AMD EPYC).", "r²SCAN+rVV10 relaxation in VASP, 6 runs (98 to 103 atoms): 883 to 6,948 s each on 16 vCPUs (AMD EPYC, Intel Xeon).", "r²SCAN response to a field in VASP, 4 runs (98 to 103 atoms): 1,069 to 4,634 s each on 16 vCPUs (AMD EPYC, Intel Xeon).", "r²SCAN+rVV10 force constants in VASP, 4 runs (98 to 103 atoms): 605 to 998 s each on 16 vCPUs (AMD EPYC, Intel Xeon).", "r²SCAN+rVV10 elastic constants in VASP, 6 runs (98 to 103 atoms): 1,224 to 2,255 s each on 16 vCPUs (AMD EPYC, Intel Xeon).", "HSE06 levels in VASP, 4 runs (98 to 103 atoms): 225 to 374 s each on 16 vCPUs (AMD EPYC, Intel Xeon).", "r²SCAN optical spectrum in VASP, 4 runs (98 to 103 atoms): 676 to 1,318 s each on 16 vCPUs (AMD EPYC, Intel Xeon)."]}